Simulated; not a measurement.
{"formula": "Hf2N2S", "space_group": "P-3m1", "property": "surface energy and band edges", "of": {"face": "(0 0 0 1)", "termination": "half a plane of S, with Hf at 1.90 Å beneath it as cut"}, "method": {"name": "r²SCAN on a slab, with HSE06 for the band edges that are marked so", "program": "dft", "known_error": "In our tests on ten faces, ionisation energies were on average 0.4 eV off in HSE06 and 0.8 in r²SCAN, and up to 1.1 and 1.7 too low (MgO), and seven faces' affinities 0.3 and 0.4 eV off on average, and up to 0.9 and 1.2; the surface energy is untested."}, "notes": ["The cut leaves half of one plane on each side, and a face that ends in a whole plane can have very different values.", "The cut breaks 27.0 Hf–S (2.81 Å) bonds per nm², for the two new faces together.", "The slab is bare and stoichiometric. A learned potential (PET-OMat) chose its cut and starting positions, from which r²SCAN relaxed it, with its middle held. A reconstruction may have been missed.", "The values leave out spin–orbit coupling.", "The remaining notes are on the crystal's structure and ground state.", "A real form can lie above another if it is made at high pressure or temperature. DFT can also misrank two forms, as r²SCAN puts rutile above anatase, and hcp Co above bcc.", "The gap in r²SCAN is typically 20 to 30% too narrow, by our tests."], "caution": "The crystal's structure or ground state is in some doubt; see the notes after the results.", "values": {"surface_energy_J_per_m2": 1.14, "ionisation_energy_eV": 6.37, "electron_affinity_eV": 5.17, "ionisation_energy_hse06_eV": 6.74, "electron_affinity_hse06_eV": 4.98, "gap_at_face_eV": 1.2, "tensile_surface_stress_averaged_over_directions_N_per_m": -0.5, "outer_atoms_move_out_from_slab_middle_A": {"S": -0.19}}, "structure": {"cell": {"a": 3.579, "c": 6.418}, "sites": [["Hf", "2d", "1/3", "2/3", 0.2966], ["N", "2d", "1/3", "2/3", 0.6342], ["S", "1a", 0, 0, 0]], "relaxed_in": "r²SCAN", "starting_structure": "a calculated one from the Materials Project", "slab": {"atoms": 30, "thickness_A": 19.3, "surface_cell": {"a": 3.58, "b": 6.2, "gamma": 90.0}}}, "ground_state": {"method": "r²SCAN", "program": "dft", "energy_above_hull_meV_per_atom": 15, "magnetic_order": "none"}, "notes_on_the_results": {"notes": ["The remaining notes are on the crystal's structure and ground state.", "The crystal lies 15 meV per atom above another structure of this formula, one built by analogy with a form of Zr₂N₂S, in space group P6_3/mmc."]}, "run_times": {"this_property": ["The learned potential PET-OMat, first guess at the structure, which DFT may not use (5 atoms): 9 s on 4 vCPUs (AMD EPYC).", "The learned potential PET-OMat, screening and relaxations of candidate slabs, 3 runs (at most 128 atoms): from 32 s (1 face) to 3.3 min (13 faces) on 16 vCPUs (AMD EPYC), summing to 4.6 min.", "r²SCAN relaxation in a fixed cell, 6 runs (cell with vacuum): from 13 s (20 atoms, 15 k-points, 6 steps) to 47 s (70 atoms, 9 k-points, 5 steps) on 16 vCPUs (AMD EPYC), summing to 2.8 min.", "r²SCAN single point, 7 runs: from 9 s (5 atoms, 162 k-points) to 45 s (30 atoms, 18 k-points, cell with vacuum) on 4 vCPUs (AMD EPYC), summing to 2.5 min.", "r²SCAN single point, 5 runs (cell with vacuum): from 15 s (30 atoms, 24 k-points) to 40 s (70 atoms, 9 k-points) on 16 vCPUs (AMD EPYC), summing to 2.0 min.", "r²SCAN single point with band energies, 3 runs (cell with vacuum): from 31 s (30 atoms, 24 k-points, bands at 28 k-points) to 81 s (70 atoms, 9 k-points, bands at 20 k-points) on 16 vCPUs (AMD EPYC), summing to 2.7 min.", "r²SCAN single point with band energies, 2 runs (5 atoms, bands at 1 k-point): 5 s (243 k-points) and 5 s (144 k-points) on 4 vCPUs (AMD EPYC).", "HSE06 single point (5 atoms, 243 k-points): 12 s on 16 vCPUs (AMD EPYC).", "HSE06 single point, 3 runs (cell with vacuum): from 2.3 min (20 atoms, 8 k-points) to 20 min (50 atoms, 4 k-points) on 16 vCPUs (AMD EPYC), summing to 29 min.", "Together these used 11 vCPU-hours.", "These runs were for 3 cuts of its faces together."]}}